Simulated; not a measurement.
{"formula": "Ag2MgSiTe4", "space_group": "I-42m", "property": "vacancy", "of": {"defect": "Si vacancy", "charge": 0}, "method": {"name": "r²SCAN+rVV10 supercell, relaxed in a fixed cell", "program": "dft", "known_error": "In 25 pure metals the vacancy's energy was 0.3 eV from the measured one on average and up to 1.1 eV off, and five vacancies other than O's in compounds with a gap were 0.2 to 1.1 eV too low; no alloy or metallic compound was checked, and of magnetic compounds only two oxides, whose O vacancies were 0.3 and 0.9 eV too high."}, "notes": ["It is in a supercell of 64 atoms that repeats every 12.5 Å.", "In the compound the chemical potential of Si is at most its element's, and wherever it is lower, the vacancy costs less by as much.", "Only the neutral defect was calculated, though in a crystal with a gap a charged one may cost less.", "The values leave out spin–orbit coupling.", "The remaining notes are on the crystal's structure and ground state.", "r²SCAN+rVV10 puts Cu's and Ag's filled d levels too high, so such a compound's gap is typically 0.6 to 1.1 eV too narrow, and can close.", "With spin–orbit coupling a gap in r²SCAN+rVV10 is usually too narrow, so it needn't be nearer the real one than the gap without."], "caution": "Some of these results are doubtful; see the notes after them.", "values": {"formation_energy_with_its_atom_put_in_its_element_eV": 2.55, "element_as": "Si (space group Fd-3m)", "change_of_net_moment_muB": 0.0}, "structure": {"cell": {"a": 6.27, "c": 12.535}, "sites": [["Ag", "4d", 0, 0.5, 0.25], ["Mg", "2a", 0, 0, 0], ["Si", "2b", 0, 0, 0.5], ["Te", "8i", 0.2297, 0.2297, 0.3799]], "relaxed_in": "r²SCAN+rVV10", "starting_structure": "a calculated one, made by putting other elements into a structure from the Materials Project or the Crystallography Open Database and relaxing it with the learned potential PET-OMat"}, "ground_state": {"method": "r²SCAN+rVV10", "program": "dft", "energy_above_hull_meV_per_atom": 30, "magnetic_order": "none"}, "notes_on_the_results": {"notes": ["With no atom moved, it would take 3.13 eV in a run without spin, and perhaps far less with spin.", "Relaxing moves the nearest atoms: 4 Te by 0.34 Å inwards. The distances that shorten by 0.4 Å or more, to under 3.6 Å, are 2 Te–Te from 4.17 to 3.08 Å.", "The crystal's gap in r²SCAN+rVV10 is 0.99 eV, and the vacancy leaves 4.0 empty states in it, about 0.4 eV above the valence band.", "A learned potential (PET-OMat) gave DFT its first guess, and found no other low minimum by pushing the atoms around this vacancy. Five further starting structures for DFT had a new bond or two between the vacancy's anions, or one anion moved into the empty site. One of the first kind gave the lowest form. Also relaxed: the same site from a starting structure with bonded anions, 0.03 eV higher (its largest move is Te's 0.60 Å and its shortest new contact is Te–Te at 3.04 Å); the same site from its first guess, 0.05 eV higher (its largest move is Te's 0.34 Å); the same site from a starting structure with an anion in the empty site, 0.12 eV higher (its largest move is Te's 1.59 Å and its shortest new contact is Te–Te at 2.83 Å)."]}, "run_times": {"this_property": ["The learned potential PET-OMat, relaxations of a supercell with a vacancy (63 atoms, 1 defect position): 20 s on 16 vCPUs (AMD EPYC).", "r²SCAN+rVV10 relaxation in a fixed cell, 13 runs (9 k-points): from 42 s (63 atoms, spin-polarised, 2 steps) to 3.6 min (63 atoms, spin-polarised, 6 steps) on 16 vCPUs, summing to 22 min.", "r²SCAN+rVV10 single point, 28 runs (63 atoms): from 24 s to 2.4 min (both of those: 9 k-points, spin-polarised) on 16 vCPUs, summing to 35 min.", "r²SCAN+rVV10 single point (8 atoms, 72 k-points): 5 s on 4 vCPUs (Intel Xeon 6975P-C).", "Together these used 15 vCPU-hours.", "Its runs, timed or not, include those on the perfect crystal, but not any shared ones behind its element's energy."]}}